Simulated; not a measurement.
{"material": "In₀.₁₂₅Al₀.₈₇₅N/AlN on Al₀.₆₂₅Ga₀.₃₇₅N(0001)", "family": "junctions of wurtzite nitrides and oxides", "design": {"substrate": "Al0.625Ga0.375N", "face": "0001", "first": "In0.125Al0.875N", "second": "AlN"}, "junction": "In₀.₁₂₅Al₀.₈₇₅N/AlN on Al₀.₆₂₅Ga₀.₃₇₅N(0001)", "substrate": "Al0.625Ga0.375N", "face": "0001", "method": "VASP. Each layer is strained to the substrate's lattice and relaxed in r²SCAN+rVV10. Its band edges are HSE06's, plus the shift that spin–orbit coupling gives the valence edge in r²SCAN. A superlattice of the two, relaxed in r²SCAN, lines them up. An alloy's conduction edge is the centre of its lowest unfolded valley.", "check_against_measurements": {"summary": "Against ten measured wurtzite junctions, all with GaN or ZnO as one side, changes in the barrier for holes were worse than predicting none. That comes from ScAlN on GaN, which missed a second-hand value (Jin et al., 2020, as quoted by Lonergan et al., 2026) by 0.79 eV. Our DFT code gives the same barrier within 0.01, and the cause is unchecked. Scandium was left out of these rules after that was seen. The other nine missed by 0.07 on average, where their measured barriers average only 0.11 and none is over 0.25, so they miss the bar too. Of four barriers for electrons, two came out at about half the measured value, and one at over twice it. Larger barriers are unchecked, and the gaps weren't scored.", "properties": {"barrier for electrons": {"bar": "missed, with only four measured junctions against the six needed, which were 0.18 eV off on barriers that average 0.33", "least_change_taken_as_resolved": "0.35 eV"}, "barrier for holes": {"bar": "missed, with an error in a change of 0.25 eV, or 0.09 without one junction with scandium, where predicting no change has 0.17 and the bar is half of that", "least_change_taken_as_resolved": "0.35 eV"}}, "failed": {"barrier for holes, counting one junction with scandium, which was then left out of the family": "an error in a change of 0.25 eV, against a bar of 0.09 and 0.17 for predicting no change"}}, "limits": "The atoms are at rest and the interfaces abrupt. Each layer is taken as coherent and uniform, whether or not it could be grown so. This method's gaps are mostly too small, by up to about 0.3 eV in cubic III–V compounds, 0.5 in cubic II–VI ones and 0.9 in ZnO, so it can close a narrow gap that is really open. On this polar face the layers' polarisation gives them fields. The barriers are the steps at the interfaces, without those. An alloy's small cell can split its top valence bands without any strain, which lifts its valence edge. The small cell also mixes the valleys, so the conduction edge can lie 0.3 eV above the cell's lowest level, and is then uncertain by about 0.1. The line-up is the mean over two cuts of the alloy's cell, of which the first is shown.", "definition": "A barrier is the step in energy that a carrier meets in passing from the first layer into the second, as the mean of the superlattice's two interfaces. For electrons it is the second layer's conduction edge less the first's, and for holes the first layer's valence edge less the second's.", "barriers_eV": {"HSE06": {"electrons": 0.819, "holes": 0.169}, "HSE06 with spin–orbit coupling": {"electrons": 0.819, "holes": 0.17}}, "alignment_as_calculated": "of type I, with both carriers in the first layer, though its smaller barrier is near enough to zero for the method's error to change the type", "fields_along_0001_in_the_superlattices_layers_MV_per_cm": [-2.3, 3.5], "first_layer": {"material": "In0.125Al0.875N", "cell": "one special quasirandom structure of 32 atoms", "unstrained_a_by_Vegards_law_A": 3.157, "mean_strain_in_plane_percent": -0.79, "strain_along_growth_axis_percent": 0.58, "mean_tensile_stress_in_plane_GPa": -3.5, "mean_bond_lengths_A": {"Al–N": 1.894, "In–N": 2.084}, "band_gap_eV": {"HSE06": 4.438, "HSE06 with spin–orbit coupling": 4.438}, "HSE06_valleys_above_conduction_edge_eV": {"Γ": [0.0], "U": [1.31, 1.35, 1.31], "K": [1.56], "M": [2.16, 2.24, 2.16]}, "r2SCAN_splitting_of_top_two_valence_bands_by_strain_and_the_cells_low_symmetry_eV": 0.089, "structure_before_relaxing": {"cell_A": [[6.264, 0.0, 0.0], [-3.132, 5.425, 0.0], [0.0, 0.0, 10.174]], "symbols": ["In", "N", "Al", "N", "Al", "N", "Al", "N", "Al", "N", "In", "N", "Al", "N", "Al", "N", "Al", "N", "Al", "N", "Al", "N", "Al", "N", "Al", "N", "Al", "N", "Al", "N", "Al", "N"], "positions_A": [[0.0, 1.808, 1.272], [0.0, 1.808, 3.18], [1.566, 0.904, 3.815], [1.566, 0.904, 0.636], [0.0, 1.808, 6.359], [0.0, 1.808, 8.267], [1.566, 0.904, 8.903], [1.566, 0.904, 5.723], [-1.566, 4.521, 1.272], [-1.566, 4.521, 3.18], [0.0, 3.617, 3.815], [0.0, 3.617, 0.636], [-1.566, 4.521, 6.359], [-1.566, 4.521, 8.267], [0.0, 3.617, 8.903], [0.0, 3.617, 5.723], [3.132, 1.808, 1.272], [3.132, 1.808, 3.18], [4.698, 0.904, 3.815], [4.698, 0.904, 0.636], [3.132, 1.808, 6.359], [3.132, 1.808, 8.267], [4.698, 0.904, 8.903], [4.698, 0.904, 5.723], [1.566, 4.521, 1.272], [1.566, 4.521, 3.18], [3.132, 3.617, 3.815], [3.132, 3.617, 0.636], [1.566, 4.521, 6.359], [1.566, 4.521, 8.267], [3.132, 3.617, 8.903], [3.132, 3.617, 5.723]]}, "structure_after_relaxing": {"cell_A": [[6.264, 0.0, 0.0], [-3.132, 5.425, 0.0], [0.0, 0.0, 10.185]], "symbols": ["In", "N", "Al", "N", "Al", "N", "Al", "N", "Al", "N", "In", "N", "Al", "N", "Al", "N", "Al", "N", "Al", "N", "Al", "N", "Al", "N", "Al", "N", "Al", "N", "Al", "N", "Al", "N"], "positions_A": [[-0.0, 1.797, 1.258], [-0.0, 1.677, 3.36], [1.577, 0.889, 3.853], [1.7, 0.846, 0.548], [0.0, 1.773, 6.404], [-0.0, 1.791, 8.316], [1.589, 0.898, 8.865], [1.576, 0.882, 5.769], [-1.571, 4.539, 1.2], [-1.687, 4.606, 3.097], [0.0, 3.669, 3.884], [0.0, 3.759, 0.565], [-1.591, 4.517, 6.415], [-1.591, 4.518, 8.295], [0.0, 3.632, 8.85], [0.0, 3.611, 5.996], [3.132, 1.798, 1.247], [3.132, 1.806, 3.198], [4.687, 0.889, 3.853], [4.564, 0.846, 0.548], [3.132, 1.81, 6.349], [3.132, 1.82, 8.243], [4.675, 0.898, 8.865], [4.688, 0.882, 5.769], [1.571, 4.539, 1.2], [1.687, 4.606, 3.097], [3.132, 3.635, 3.777], [3.132, 3.604, 0.627], [1.591, 4.517, 6.415], [1.591, 4.518, 8.295], [3.132, 3.605, 8.904], [3.132, 3.618, 5.713]]}}, "second_layer": {"material": "AlN", "cell": "four atoms", "unstrained_a_by_Vegards_law_A": 3.102, "mean_strain_in_plane_percent": 0.97, "strain_along_growth_axis_percent": -0.56, "mean_tensile_stress_in_plane_GPa": 4.6, "mean_bond_lengths_A": {"Al–N": 1.897}, "band_gap_eV": {"HSE06": 5.426, "HSE06 with spin–orbit coupling": 5.426}, "HSE06_valleys_above_conduction_edge_eV": {"Γ": [-0.0], "U": [0.81, 0.81, 0.81], "K": [0.91], "M": [1.56, 1.56, 1.56]}, "r2SCAN_splitting_of_top_two_valence_bands_eV": 0.347, "structure_before_relaxing": {"cell_A": [[3.132, 0.0, 0.0], [-1.566, 2.712, 0.0], [0.0, 0.0, 4.941]], "symbols": ["Al", "N", "Al", "N"], "positions_A": [[0.0, 1.808, 1.235], [0.0, 1.808, 3.088], [1.566, 0.904, 3.706], [1.566, 0.904, 0.618]]}, "structure_after_relaxing": {"cell_A": [[3.132, 0.0, 0.0], [-1.566, 2.712, 0.0], [0.0, 0.0, 4.942]], "symbols": ["Al", "N", "Al", "N"], "positions_A": [[0.0, 1.808, 1.212], [-0.0, 1.808, 3.112], [1.566, 0.904, 3.684], [1.566, 0.904, 0.641]]}}, "superlattice_before_relaxing": {"cell_A": [[6.264, 0.0, 0.0], [-3.132, 5.425, 0.0], [0.0, 0.0, 30.105]], "symbols": ["In", "N", "Al", "N", "Al", "N", "Al", "N", "Al", "N", "In", "N", "Al", "N", "Al", "N", "Al", "N", "Al", "N", "Al", "N", "Al", "N", "Al", "N", "Al", "N", "Al", "N", "Al", "N", "In", "N", "Al", "N", "Al", "N", "In", "N", "Al", "N", "Al", "N", "Al", "N", "Al", "N", "Al", "N", "Al", "N", "Al", "N", "Al", "N", "Al", "N", "Al", "N", "Al", "N", "Al", "N", "Al", "N", "Al", "N", "Al", "N", "Al", "N", "Al", "N", "Al", "N", "Al", "N", "Al", "N", "Al", "N", "Al", "N", "Al", "N", "Al", "N", "Al", "N", "Al", "N", "Al", "N", "Al", "N"], "positions_A": [[-0.0, 1.797, 1.258], [-0.0, 1.677, 3.36], [1.577, 0.889, 3.853], [1.7, 0.846, 0.548], [-0.0, 1.773, 6.404], [-0.0, 1.791, 8.316], [1.589, 0.898, 8.865], [1.576, 0.882, 5.769], [-1.571, 4.539, 1.2], [-1.687, 4.606, 3.097], [-0.0, 3.669, 3.884], [-0.0, 3.759, 0.565], [-1.591, 4.517, 6.415], [-1.591, 4.518, 8.295], [-0.0, 3.632, 8.85], [-0.0, 3.611, 5.996], [3.132, 1.798, 1.247], [3.132, 1.806, 3.198], [4.687, 0.889, 3.853], [4.564, 0.846, 0.548], [3.132, 1.81, 6.349], [3.132, 1.82, 8.243], [4.675, 0.898, 8.865], [4.688, 0.882, 5.769], [1.571, 4.539, 1.2], [1.687, 4.606, 3.097], [3.132, 3.635, 3.777], [3.132, 3.604, 0.627], [1.591, 4.517, 6.415], [1.591, 4.518, 8.295], [3.132, 3.605, 8.904], [3.132, 3.618, 5.713], [-0.0, 1.797, 11.443], [-0.0, 1.677, 13.545], [1.577, 0.889, 14.039], [1.7, 0.846, 10.733], [-1.571, 4.539, 11.385], [-1.687, 4.606, 13.282], [-0.0, 3.669, 14.069], [-0.0, 3.759, 10.75], [3.132, 1.798, 11.432], [3.132, 1.806, 13.383], [4.687, 0.889, 14.039], [4.564, 0.846, 10.733], [1.571, 4.539, 11.385], [1.687, 4.606, 13.282], [3.132, 3.635, 13.962], [3.132, 3.604, 10.812], [-0.0, 1.808, 16.49], [-0.0, 1.808, 18.39], [1.566, 0.904, 18.961], [1.566, 0.904, 15.919], [-0.0, 1.808, 21.433], [-0.0, 1.808, 23.332], [1.566, 0.904, 23.904], [1.566, 0.904, 20.861], [-0.0, 1.808, 26.375], [-0.0, 1.808, 28.275], [1.566, 0.904, 28.846], [1.566, 0.904, 25.803], [-1.566, 4.521, 16.49], [-1.566, 4.521, 18.39], [0.0, 3.617, 18.961], [0.0, 3.617, 15.919], [-1.566, 4.521, 21.433], [-1.566, 4.521, 23.332], [0.0, 3.617, 23.904], [0.0, 3.617, 20.861], [-1.566, 4.521, 26.375], [-1.566, 4.521, 28.275], [0.0, 3.617, 28.846], [0.0, 3.617, 25.803], [3.132, 1.808, 16.49], [3.132, 1.808, 18.39], [4.698, 0.904, 18.961], [4.698, 0.904, 15.919], [3.132, 1.808, 21.433], [3.132, 1.808, 23.332], [4.698, 0.904, 23.904], [4.698, 0.904, 20.861], [3.132, 1.808, 26.375], [3.132, 1.808, 28.275], [4.698, 0.904, 28.846], [4.698, 0.904, 25.803], [1.566, 4.521, 16.49], [1.566, 4.521, 18.39], [3.132, 3.617, 18.961], [3.132, 3.617, 15.919], [1.566, 4.521, 21.433], [1.566, 4.521, 23.332], [3.132, 3.617, 23.904], [3.132, 3.617, 20.861], [1.566, 4.521, 26.375], [1.566, 4.521, 28.275], [3.132, 3.617, 28.846], [3.132, 3.617, 25.803]]}, "superlattice_after_relaxing": {"cell_A": [[6.264, 0.0, 0.0], [-3.132, 5.425, 0.0], [0.0, 0.0, 30.105]], "symbols": ["In", "N", "Al", "N", "Al", "N", "Al", "N", "Al", "N", "In", "N", "Al", "N", "Al", "N", "Al", "N", "Al", "N", "Al", "N", "Al", "N", "Al", "N", "Al", "N", "Al", "N", "Al", "N", "In", "N", "Al", "N", "Al", "N", "In", "N", "Al", "N", "Al", "N", "Al", "N", "Al", "N", "Al", "N", "Al", "N", "Al", "N", "Al", "N", "Al", "N", "Al", "N", "Al", "N", "Al", "N", "Al", "N", "Al", "N", "Al", "N", "Al", "N", "Al", "N", "Al", "N", "Al", "N", "Al", "N", "Al", "N", "Al", "N", "Al", "N", "Al", "N", "Al", "N", "Al", "N", "Al", "N", "Al", "N"], "positions_A": [[0.0, 1.8, 1.28], [0.0, 1.683, 3.383], [1.577, 0.896, 3.865], [1.698, 0.849, 0.581], [0.0, 1.777, 6.4], [0.0, 1.793, 8.311], [1.589, 0.9, 8.849], [1.577, 0.887, 5.779], [-1.576, 4.546, 1.229], [-1.691, 4.612, 3.123], [-0.0, 3.676, 3.89], [-0.0, 3.768, 0.619], [-1.591, 4.521, 6.413], [-1.591, 4.521, 8.291], [0.0, 3.635, 8.832], [0.0, 3.616, 6.003], [3.132, 1.805, 1.263], [3.132, 1.812, 3.217], [4.687, 0.896, 3.865], [4.566, 0.849, 0.581], [3.132, 1.814, 6.349], [3.132, 1.823, 8.239], [4.675, 0.9, 8.849], [4.687, 0.887, 5.779], [1.576, 4.546, 1.229], [1.691, 4.612, 3.123], [3.132, 3.639, 3.793], [3.132, 3.613, 0.652], [1.591, 4.521, 6.413], [1.591, 4.521, 8.291], [3.132, 3.607, 8.887], [3.132, 3.621, 5.724], [0.0, 1.796, 11.409], [0.0, 1.676, 13.514], [1.579, 0.889, 13.994], [1.701, 0.846, 10.715], [-1.573, 4.538, 11.354], [-1.691, 4.606, 13.25], [-0.0, 3.671, 14.013], [-0.0, 3.76, 10.733], [3.132, 1.8, 11.402], [3.132, 1.808, 13.35], [4.685, 0.889, 13.994], [4.563, 0.846, 10.715], [1.573, 4.538, 11.354], [1.691, 4.606, 13.25], [3.132, 3.633, 13.924], [3.132, 3.604, 10.792], [-0.0, 1.77, 16.509], [0.0, 1.782, 18.403], [1.567, 0.899, 18.984], [1.58, 0.88, 15.903], [-0.0, 1.807, 21.437], [-0.0, 1.807, 23.327], [1.563, 0.902, 23.905], [1.569, 0.902, 20.87], [-0.0, 1.812, 26.384], [0.0, 1.817, 28.288], [1.589, 0.903, 28.817], [1.562, 0.906, 25.797], [-1.587, 4.517, 16.541], [-1.584, 4.519, 18.422], [-0.0, 3.605, 18.95], [-0.0, 3.611, 16.126], [-1.561, 4.515, 21.437], [-1.563, 4.52, 23.327], [-0.0, 3.614, 23.905], [-0.0, 3.61, 20.852], [-1.57, 4.519, 26.363], [-1.573, 4.52, 28.249], [-0.0, 3.645, 28.837], [-0.0, 3.616, 25.796], [3.132, 1.804, 16.485], [3.132, 1.806, 18.386], [4.697, 0.899, 18.984], [4.684, 0.88, 15.903], [3.132, 1.802, 21.452], [3.132, 1.804, 23.338], [4.701, 0.902, 23.905], [4.695, 0.902, 20.87], [3.132, 1.816, 26.352], [3.132, 1.824, 28.232], [4.675, 0.903, 28.817], [4.702, 0.906, 25.797], [1.587, 4.517, 16.541], [1.584, 4.519, 18.422], [3.132, 3.606, 18.999], [3.132, 3.614, 15.862], [1.561, 4.515, 21.437], [1.563, 4.52, 23.327], [3.132, 3.618, 23.894], [3.132, 3.607, 20.881], [1.57, 4.519, 26.363], [1.573, 4.521, 28.249], [3.132, 3.616, 28.842], [3.132, 3.621, 25.779]]}, "run_times": ["r²SCAN+rVV10 relaxation of a strained layer in VASP, 2 runs (4 to 32 atoms): 105 to 1,173 s each on 16 vCPUs (AMD EPYC).", "r²SCAN and HSE06 levels of a strained layer in VASP, 2 runs (4 to 32 atoms): 75 to 995 s each on 16 vCPUs (AMD EPYC).", "r²SCAN levels of a strained layer, without and with spin–orbit coupling, in VASP, 2 runs (4 to 32 atoms): 43 to 931 s each on 16 vCPUs (AMD EPYC).", "r²SCAN relaxation of the superlattice in VASP, 2 runs (96 atoms): 708 to 723 s each on 60 vCPUs (Intel Xeon)."]}